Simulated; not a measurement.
{"series": "Scattering at Al3Lu(111), under a thin layer or a sheet", "what_changes": "the layer", "about": "These values are gathered from the members' own records, and the series may have further members that aren't given here. A pair of members is compared in the methods that have both. The methods disagree on it if two put it in opposite orders, each by more than any stated margin, and it's otherwise too close to tell if one is within that margin. Signs are counted likewise. A percentage is null where the mean size is within the margin. Agreement between methods doesn't show that they're right.", "quantities": [{"quantity": "drift_lost", "methods_and_checks": ["Plane-wave PAW DFT in the DFT code gave the probabilities with which the face reflects each Bloch state at the Fermi level of a half-infinite crystal into each other one. Boltzmann's equation then gave what that costs a current along the face, with the crystal's own band velocities and one mean free path for all states. Nothing is fitted. Structures were relaxed in r²SCAN (with rVV10 under a sheet), in cells about 1 nm wide, but for steps and ordered layers. A learned potential first relaxed any defects and roughness, and annealed or melted any cover that was laid at random, which may have ordered. All methods share those structures. Faces and their endings were chosen by their geometry, and not by their energies. drift_lost is 0 for a face that keeps every electron's velocity along it, and 1 for a diffuse one, and it passes 1 where electrons are turned back. One minus it is the specularity that gives a thick film the same resistivity under Fuchs' boundary condition on this crystal's own Fermi surface. That isn't the one that the free-electron formula would fit, nor the share that keeps its wavevector. The added resistivity times the thickness is for one such face on a film that is much thicker than the mean free path, and doesn't depend on that path. Both are means over the current's directions in the face, unless one is named. A point defect's cross-section is the rise in drift_lost over the flat bare face's, times the area for each defect. The atoms are frozen. Left out are roughness on scales beyond the cell, any conduction by surface states or by a covering layer itself, collisions while an electron lingers at the face, and a thin film's own quantised bands. This method missed its lab check. The main method differed from 14 measured rises in resistivity of thin single-crystal films, of 6 elemental metals, by a factor of 1.8 on average (all too low), with a guessed roughness or cover and the other face diffuse. In the one magnet it was over fourfold too low. It differed from 12 measured effects of covering or roughening a face by a factor of 2.0 on average, and on differences between one metal's covers did hardly better than predicting none. Nearly all of those measurements are from one laboratory. No compound has a firm check. Earlier calculations of scattering at faces missed too. For adsorbates in eight small cells, a cutoff of 570 eV, a thicker slab and a denser self-consistent mesh each moved drift_lost by at most 1.5%, four times the summed k-points by at most 3% (but one bare face's by 7%), and a deeper and finer relaxation by at most 6%. Cells 1.5 times as wide moved it by at most 3% for four rough faces and by +13% for an oxidised one, and raised four lone adsorbates' cross-sections by 0 to 23%. A smearing of 0.2 eV can itself change a face's reflections. Quantum wave packets, in tight-binding models fitted to DFT, were run on wide unrelaxed films 4 to 10 nm thick, with a lifetime of 15 fs. Their rise over the bulk's resistivity was the following multiple of this model's for the same finite film: 1.07 to 1.4 for rough Cu(111) and Cu(100), 1.4 to 1.6 for rough Rh(111), 1.6 to 2.4 for rough Mo(100), 0.8 to 0.9 for flat Cu(111), 1.2 to 1.3 for flat Rh(111), and 1.6 to 1.9 for flat Mo(100). On flat Cu(100) they gave a rise of 2 to 4%, where this model gives under 0.5%."], "members": [{"member": "flat and bare", "r²SCAN": 0.641, "PBEsol": 0.623, "LAK": 0.643}, {"member": "a thin quenched layer of Al2O3", "note": "Its two samples' drift_lost differs by 0.10.", "r²SCAN": 0.87, "PBEsol": 0.851, "LAK": 0.883}, {"member": "a thin quenched layer of SiO2", "r²SCAN": 0.82, "PBEsol": 0.805, "LAK": 0.828}, {"member": "a thin quenched layer of TiN", "note": "So thin a layer of TiN can crystallise as it cools, and its scattering then hangs on how its count of atoms fits the cell. Here one sample formed planes, of 3+19+30 atoms. Sample 2 of the layer is at least partly crystalline: in its most ordered slice of 16 heavy atoms, the strongest Bragg peak off the normal is 0.98 of the way from that of random places to a lattice's.", "r²SCAN": 0.817, "PBEsol": 0.802, "LAK": 0.829}], "agreement": {"margin": 0.02, "all methods": {"on_each_member's_sign": {"agree": 4, "disagree": 0}, "on_each_pair's_order": {"agree": 5, "disagree": 0, "too_close_to_tell": 1}}, "PBEsol against r²SCAN": {"on_each_member's_sign": {"agree": 4, "disagree": 0}, "on_each_pair's_order": {"agree": 5, "disagree": 0, "too_close_to_tell": 1}, "mean_difference": -0.0167, "mean_absolute_difference_as_percent_of_the_mean_size": 2.1, "mean_absolute_difference_in_changes_between_members_as_percent_of_their_mean_size": 2.2}, "LAK against r²SCAN": {"on_each_member's_sign": {"agree": 4, "disagree": 0}, "on_each_pair's_order": {"agree": 5, "disagree": 0, "too_close_to_tell": 1}, "mean_difference": 0.00875, "mean_absolute_difference_as_percent_of_the_mean_size": 1.1, "mean_absolute_difference_in_changes_between_members_as_percent_of_their_mean_size": 5.4}}}]}